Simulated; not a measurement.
{"formula": "Ni3Au2Sn2", "space_group": "R-3m", "property": "optical response and colour of a metal", "method": {"name": "r²SCAN", "program": "dft", "known_error": "In our tests on 21 metals, its reflectance near 633 nm missed the measured one by 4 percentage points in the median, but by 19 to 28 in copper, TiN and AuAl₂, and in an earlier test by 38 in VN."}, "notes": ["The spectrum is that of independent particles, without local fields or spin–orbit coupling. The free electrons' damping isn't calculated, but taken as 0.1 eV. The transitions between bands are smeared by 0.1 eV, and their lifetimes, which would smooth peaks and dips, are left out.", "A reflectance is a flat surface's at normal incidence, and the colour is that of its mirror reflection in daylight. They and ε are means over polarisations. The film is free-standing and has that mean ε, and the sunlight is AM1.5G. The sphere is far smaller than the wavelength, and a value for a range is a mean over photon energy. The dip is the lowest clear local minimum from 390 to 750 nm, and its place is only rough.", "r²SCAN puts the filled d bands of Au too high, so any transitions from them begin too low, in a true metal by some tenths of an eV.", "The lowest plasmon is taken as the first energy at which ε₁ rises through zero with an ε₂ under 2, or under 5 if that zero is sharp. The strongest peak of energy loss can lie far higher. Over 8 eV ε₁ often grazes zero, so the plasmon can be many eV wide, and another zero could have counted. Its energy hasn't been tested against measurement."], "values": {"unscreened_plasma_energy_of_free_electrons_eV": 5.64, "least_unscreened_plasma_energy_over_polarisations_eV": 4.72, "polarisation_of_plasmon_and_onset": "across c", "lowest_plasmon_eV": 13.2, "interband_onset_eV": null, "reflectance_percent": {"450 nm": 44, "550 nm": 47, "633 nm": 52, "650 nm": 53}, "permittivity_at_633_nm": {"ε1": -3.2, "ε2": 12}, "dip_in_reflectance": {"wavelength_nm": 440, "reflectance_percent": 43}, "interband_ε2": {"0.5 eV": 67, "0.75 eV": 41, "1 eV": 22, "1.25 eV": 23, "1.5 eV": 17, "2 eV": 12, "3 eV": 13, "5 eV": 9.5}, "plasmonic_quality_−ε1/ε2_at_633_nm": 0.25, "colour_CIELAB": {"L*": 75, "a*": 1, "b*": 3, "C*": 4}, "sunlight_absorbed_by_an_opaque_piece_percent": 38, "daylight_through_a_10_nm_film_percent": 34, "width_of_hyperbolic_range_eV": 0.0, "absorption_of_a_small_sphere_in_water_um2_per_um3": {"400 to 700 nm": 20, "700 to 1350 nm": 5.8}, "mean_interband_ε2_from_800_to_2500_nm": 31}, "structure": {"cell": {"a": 4.318, "c": 20.423}, "sites": [["Ni", "3a", 0, 0, 0], ["Ni", "6c", 0, 0, 0.2643], ["Au", "6c", 0, 0, 0.1321], ["Sn", "6c", 0, 0, 0.3925]], "relaxed_in": "r²SCAN", "starting_structure": "a calculated one from the Alexandria database"}, "ground_state": {"method": "r²SCAN", "program": "dft", "energy_above_hull_meV_per_atom": 103, "magnetic_order": "none"}, "notes_on_the_results": {"notes": ["The free electrons' plasma energy is 5.64 eV (6.0 across c and 4.7 along c). The plasmon is given for light polarised across c, where the crystal conducts best. That polarisation's ε₁ first rises through zero at 3.73 eV, but with an ε₂ of 7.8 that is too damped to count as a plasmon. The lowest zero that is sharp, or has little loss, is the plasmon at 13.20 eV.", "Up to 8 eV, the mean ε₂ of the transitions between bands has a local peak of 11 at 4.6 eV. For light polarised across c, the ε₂ of the transitions between bands is already over 1 at 0.3 eV, the lowest energy that is looked at, so no onset is given. A clear window, in which it stays under 1 just above the plasmon, is looked for only where the plasmon lies under 5 eV.", "At 633 nm, depending on the polarisation, it reflects 53% across c and 49% along c, a contrast of 5 points by the unrounded values.", "The absorption of a small sphere of it in water has no strong, clear peak between 0.5 and 5 eV, but rises to 54 μm² per μm³ by 5 eV. The sphere's plasmon needs ε₁ near −3.5 and a small ε₂.", "From 2.15 eV to 3.72 eV, ε₁ is negative for one polarisation and positive for another, and that is the widest of several such stretches. But to count as hyperbolic it has to be larger in size than ε₂ in both, and no such range is 0.05 eV wide. Within that stretch it comes nearest at 3.39 eV, where ε is −2.4 + 9.1i across c and 2.8 + 11i along c."]}, "run_times": {"this_property": ["r²SCAN single point with independent-particle optics (7 atoms, 500 k-points, 111 bands, k·p interpolation between the k-points): 56 s on 4 vCPUs (AMD EPYC)."]}}